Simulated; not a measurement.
{"formula": "ZrSe2", "space_group": "P-3m1", "property": "point defect", "of": {"defect": "Ho on Zr's site"}, "method": {"name": "r²SCAN+rVV10 supercell at one k-point, searched from several starting structures in PBEsol, corrected for its size, and set against HSE06's band edges, with the 4f electrons of Ho held in the core, as many as Ho³⁺ has", "program": "VASP 6.6.1, with our DFT code for the band edges and the permittivity, and pydefect 0.10.1 for the correction", "known_error": "This sort of defect wasn't checked systematically, but donors' levels deeper than 0.1 eV were 0.4 eV from measured ones on average, and anion vacancies' 0.6 eV; any level at which the 4f shell of Ho gains or loses an electron is missing, and so is any charge that needs one; formation energies were 0.5 eV off for Schottky and Frenkel pairs, nearly all in halides, and a like calculation of neutral oxygen vacancies was 0.8 eV off."}, "notes": ["Charges from +1 to −1 were calculated, in a supercell of 54 atoms whose images lie 11.4 Å apart. There, at one mean-value k-point, away from Γ, VASP relaxed seven defect structures with PBEsol, and then, with r²SCAN+rVV10, the best at each charge that the defect held. A relaxation stops, often at its first step in the second functional, once it is predicted to gain under 4 meV more in the first or 8 meV in the second, and that gain is counted. One that runs out of steps may have up to 50 meV left. The size correction (after Kumagai and Oba) uses a static permittivity of 7 to 58 by axis.", "The 4f electrons of Ho are held in the core, so any band edge, level or trapping that they would bring is left out.", "Only the nearest neighbours are listed, so longer bonds may be left out."], "caution": "Some of these results are doubtful; see the notes after them.", "structure": {"cell": {"a": 3.788, "c": 6.183}, "sites": [["Zr", "1a", 0, 0, 0], ["Se", "2d", "1/3", "2/3", 0.2537]], "relaxed_in": "r²SCAN+rVV10", "starting_structure": "a calculated one from the Materials Project"}, "values": {"host_band_gap_eV": 0.96, "stable_charges": [0, -1], "transition_levels": [{"charges": "0/-1", "above_valence_band_eV": 0.01, "below_conduction_band_eV": 0.96, "kind": "shallow acceptor"}], "formation_energy_with_fermi_level_at_valence_band_top_eV": {"0": 1.03, "-1": 1.04}, "formation_energy_with_fermi_level_in_mid_gap_eV": 0.55, "growth_for_these_energies": {"favours_the_defect": "most", "chemical_potentials_from_elements_at_0_K_eV": {"Ho": -5.08, "Zr": -4.18}, "in_equilibrium_with": ["solid ZrSe₃ from the Materials Project", "solid Ho₂Se₃ from the Materials Project"]}}, "ground_state": {"method": "r²SCAN+rVV10", "program": "our DFT code", "energy_above_hull_meV_per_atom": 0, "magnetic_order": "none"}, "notes_on_the_results": {"notes": ["Aligned by the mean electrostatic potential, HSE06's valence-band top lies 0.19 eV below r²SCAN+rVV10's, and its conduction-band bottom 0.18 eV above r²SCAN+rVV10's, whose gap is 0.60 eV with the supercell's settings. Unless it is said below, a deep level stays put while those edges move, so its depth changes by that edge's shift.", "The level (0/−1) is shallow: no deeper state of its hole was found by a search that began in PBEsol, and a hydrogen-like model with a calculated band mass of 0.46 free-electron masses binds it by under 0.01 eV.", "At a charge of −1, it has 6 Se at 2.79 Å, where Zr had 6 Se at 2.69 Å.", "With the Fermi level at the valence-band top, the formation energy is 2.19 eV at a charge of +1. By these runs that charge is never stable, and in a larger cell the defect may not keep it.", "The remaining notes are on the crystal's structure and ground state.", "At its size, the gap in r²SCAN+rVV10 is typically 20 to 40% too narrow, by our tests, and can be under half the real one."]}, "run_times": {"this_property": ["Our DFT code, r²SCAN single point, 2 runs (3 atoms): 5 s (144 k-points) and 7 s (576 k-points) on 4 vCPUs (Intel Xeon).", "Our DFT code, r²SCAN single point with band energies, 4 runs (3 atoms): from 4 s (320 k-points, bands at 12 k-points) to 9 s (320 k-points, bands at 33 k-points) on 4 vCPUs, summing to 25 s.", "Our DFT code, HSE06 single point with band energies (3 atoms, 240 k-points, bands at 3 k-points): 26 s on 16 vCPUs (AMD EPYC).", "Our DFT code, r²SCAN DFPT Γ-point phonons, permittivity and Born charges with their ground state (3 atoms, 320 k-points, 1,352-point k-mesh for the density and further k-points of its own for the field's response): 45 s on 4 vCPUs (AMD EPYC).", "pydefect, finite-size charge corrections, 9 runs: 2 to 4 s each on 4 vCPUs, summing to 26 s.", "Its runs, timed or not, include those on the perfect crystal, and any on an element, but not those behind its hull of competing phases."]}}